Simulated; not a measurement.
{"formula": "Zr6FeZn2", "space_group": "P-62m", "property": "surface energy and work function", "of": {"face": "(1 1 -2 0)", "terminations": ["2 Zr, with FeZn2 at 0.99 Å beneath it as cut", "Zr, with 2 Zr at 0.41 Å beneath it as cut"]}, "method": {"name": "r²SCAN on a slab", "program": "dft", "known_error": "In our r²SCAN tests on four faces of Fe and Ni, work functions were 0.25 to 1.0 eV too low, and Fe's mean surface energy matched measurement; other magnets' are untested."}, "notes": ["The slab was started in the crystal's magnetic order, and no other was tried at the face.", "The surface stress is rough: in our test on one face of a metal, it went from 0.8 to 1.9 N/m with the mesh and the thickness.", "The moments are sizes, for each element's outermost atoms, however deep those lie. Each is within a sphere whose radius is about 0.4 of its atom's shortest bond, so a change in that bond at the face changes the value by that alone.", "The cut breaks 22.2 Zr–Zr (3.20 to 3.23 Å), 17.8 Zr–Zn (2.93 to 3.02 Å) and 2.2 Zr–Fe (3.14 Å) bonds per nm², for the two new faces together.", "The slab's two sides differ, so its energy and stress are their means, and any pair of numbers is in the order of the terminations.", "The slab is bare and stoichiometric. A learned potential (PET-OMat) chose its cut and starting positions, from which r²SCAN relaxed it, with its middle held. A reconstruction may have been missed, and no other thickness was tried.", "The remaining notes are on the crystal's structure and ground state.", "r²SCAN puts the magnetic metals Cr, Fe and Co too low in energy beside many of their compounds, so one that has been made can seem unstable, most of all where that element is among its competing phases.", "r²SCAN can give a metal moments that are too large, or that the real one lacks, and can choose the wrong order."], "caution": "The crystal's structure or ground state is in some doubt; see the notes after the results.", "values": {"mean_surface_energy_J_per_m2": 1.57, "work_function_eV": [3.3, 3.65], "mean_tensile_surface_stress_averaged_over_directions_N_per_m": 0.9, "outer_atoms_move_out_from_slab_middle_A": [{"Zr": -0.12}, {"Zr": -0.05}], "moment_within_spheres_of_topmost_atoms_μB": [{"Fe": 0.84}, {"Fe": 1.25}], "their_moment_within_spheres_in_the_crystal_μB": [{"Fe": 1.25}, {"Fe": 1.25}]}, "structure": {"cell": {"a": 7.903, "c": 3.286}, "sites": [["Zr", "3f", 0.3974, 0, 0], ["Zr", "3g", 0.7497, 0, 0.5], ["Fe", "1a", 0, 0, 0], ["Zn", "2d", "1/3", "2/3", 0.5]], "relaxed_in": "r²SCAN", "starting_structure": "a calculated one from the Alexandria database", "slab": {"atoms": 27, "thickness_A": 11.9, "surface_cell": {"a": 3.29, "b": 13.69, "gamma": 90.0}}}, "ground_state": {"method": "r²SCAN", "program": "dft", "energy_above_hull_meV_per_atom": 52, "magnetic_order": "ferromagnetic", "kind_of_order_is_decided_in_this_method": false}, "notes_on_the_results": {"notes": ["The remaining notes are on the crystal's structure and ground state.", "The magnetic order is undecided, since the lowest states are too close to rank with confidence."]}, "run_times": {"this_property": ["The learned potential PET-OMat, first guess at the structure, which DFT may not use (9 atoms): 11 s on 4 vCPUs (AMD EPYC).", "The learned potential PET-OMat, screening and relaxations of candidate slabs, 3 runs (at most 96 atoms): from 37 s (1 face) to 1.9 min (8 faces) on 16 vCPUs, summing to 3.2 min.", "r²SCAN relaxation in a fixed cell, 3 runs (spin-polarised, cell with vacuum): from 2.5 min (18 atoms, 55 k-points, 7 steps) to 6.6 min (36 atoms, 25 k-points, 6 steps) on 16 vCPUs (Intel Xeon), summing to 12 min.", "r²SCAN single point, 6 runs (spin-polarised): from 16 s (9 atoms, 980 k-points) to 6.2 min (27 atoms, 68 k-points, cell with vacuum) on 16 vCPUs, summing to 13 min.", "Together these used 7.6 vCPU-hours.", "These runs were for 3 cuts of its faces together."]}}